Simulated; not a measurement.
{"formula": "Tb3Pd7P4", "space_group": "C2/m", "property": "surface energy and work function", "of": {"face": "(0 1 0)", "termination": "Tb3Pd7P4, with Tb3Pd7P4 at 2.00 Å beneath it as cut"}, "method": {"name": "r²SCAN on a slab", "program": "our DFT code", "known_error": "In our r²SCAN tests, work functions were 0.2 eV too low on average and up to 0.7 (37 faces of 16 crystals), and five elements' mean surface energies within 21% of measurement; compounds' are untested."}, "notes": ["The surface stress is rough: in our test on one face of a metal, it went from 0.8 to 1.9 N/m with the mesh and the thickness.", "The cut breaks 17.1 Tb–Pd (3.01 to 3.48 Å), 10.3 Pd–P (2.46 to 2.57 Å), 10.3 Pd–Pd (2.80 to 2.91 Å) and 10.3 Tb–P (2.93 to 2.98 Å) bonds per nm², for the two new faces together.", "The slab is bare and stoichiometric. A learned potential (PET-OMat) chose its cut and starting positions, from which r²SCAN relaxed it. A reconstruction may have been missed, and no other thickness was tried.", "The remaining notes are on the crystal's structure and ground state.", "Tb is calculated as trivalent, with its 4f electrons held in the core, so their moment and levels are left out. Its PAW file is pslibrary's, regenerated with an added f projector that was set by agreement with VASP."], "structure": {"cell": {"a": 15.342, "b": 3.994, "c": 9.37, "beta": 125.7}, "sites": [["Tb", "2a", 0, 0, 0], ["Tb", "4i", 0.3197, 0, 0.3236], ["Pd", "2c", 0, 0, 0.5], ["Pd", "4i", 0.1671, 0, 0.4193], ["Pd", "4i", 0.3044, 0, 0.9698], ["Pd", "4i", 0.4906, 0, 0.7161], ["P", "4i", 0.1057, 0, 0.8193], ["P", "4i", 0.3412, 0, 0.7466]], "relaxed_in": "r²SCAN", "starting_structure": "a calculated one from the Materials Project", "slab": {"atoms": 84, "thickness_A": 12.0, "surface_cell": {"a": 9.37, "b": 12.47, "gamma": 88.1}}}, "values": {"surface_energy_J_per_m2": 1.41, "work_function_eV": 4.11, "tensile_surface_stress_averaged_over_directions_N_per_m": 0.4, "outer_atoms_move_out_from_slab_middle_A": {"Pd": {"least": -0.2, "greatest": 0.14}, "P": {"least": 0.03, "greatest": 0.29}, "Tb": {"least": -0.25, "greatest": 0.0}}}, "ground_state": {"method": "r²SCAN", "program": "our DFT code", "energy_above_hull_meV_per_atom": 1, "magnetic_order_without_4f_moments": "none"}, "notes_on_the_results": {"notes": ["Relaxing forms new Pd–P bonds of 2.57 Å in place of severed ones."]}, "run_times": {"this_property": ["The learned potential PET-OMat, first guess at the structure, which DFT may not use (14 atoms): 12 s on 4 vCPUs (AMD EPYC).", "The learned potential PET-OMat, screening and relaxations of candidate slabs, 3 runs (at most 112 atoms): from 45 s (1 face) to 7.3 min (14 faces) on 16 vCPUs (AMD EPYC), summing to 9.7 min.", "Our DFT code, r²SCAN relaxation in a fixed cell, 4 runs (cell with vacuum): from 61 s (28 atoms, 50 k-points, 5 steps) to 2.1 min (70 atoms, 15 k-points, 5 steps) on 16 vCPUs (AMD EPYC), summing to 6.3 min.", "Our DFT code, r²SCAN single point, 8 runs: from 51 s (14 atoms, 882 k-points) to 2.4 min (28 atoms, 504 k-points) on 16 vCPUs (AMD EPYC), summing to 12 min.", "Together these used 7.4 vCPU-hours.", "These runs were for 4 cuts of its faces together."]}}